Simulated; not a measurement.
{"formula": "Ba2SmInTe5", "space_group": "Cmc2_1", "property": "relaxed structure and ground state", "method": {"name": "AM05", "program": "VASP 6.6.1", "in_general": "The crystal is relaxed with density functional theory in VASP, a plane-wave PAW code, using AM05, a GGA functional, with spin. DFT starts from a learned potential's guess (PET-MAD or PET-OMat) where that lies near the starting structure, and from the starting structure too where the guess goes far. A few collinear magnetic orders are tried wherever a moment survives, and the relaxation keeps the starting symmetry unless such an order lowers it. All this is at 0 K, for perfectly ordered crystals, without zero-point energy, spin–orbit coupling, a Hubbard U or long-range dispersion forces. VASP gives the energies, forces and stresses, and our own optimiser moves the atoms and the cell, with the stress corrected for the finite cutoff.", "caveats": ["Sm's empty 4f level may really lie below the conduction band, and narrow the gap.", "Holding 4f in the core can leave false steps in formation energy against La and Lu, which keep it in the valence. We haven't measured them in AM05. A frozen 4f shell overstates the lanthanides' contraction. In our r²SCAN tests against measured cells, insulators' volumes were typically 2% too large with Pr or Nd and 1 to 2% too small with Dy to Tm, against 0.5% too large with Y, La or Lu.", "Spin–orbit coupling, which is left out, may narrow this gap. In our tests on 257 tellurides, pooled over methods from PBE and r²SCAN to hybrids and G₀W₀, it took 0.2 eV off the gap in the median, and up to 0.6.", "Our PAW files hold the 4f electrons of Sm in the core, as those of a trivalent ion, so its 4f moments and levels are left out unless a method treats that shell by name."]}, "notes": ["Sm is calculated as trivalent, with its 4f electrons held in the core, so their moment and levels are left out."], "values": {"volume_Å3_per_atom": 36.03, "density_g_per_cm3": 6.03, "formation_energy_eV_per_atom": -1.293, "band_gap_eV": 0.66, "least_direct_gap_eV": 0.66, "magnetic_order_without_4f_moments": "none"}, "structure": {"cell": {"a": 4.548, "b": 20.332, "c": 14.025}, "sites": [["Ba", "4a", 0, 0.1191, 0], ["Ba", "4a", 0, 0.1283, 0.3668], ["Sm", "4a", 0, 0.2094, 0.6652], ["In", "4a", 0, 0.4414, 0.2445], ["Te", "4a", 0, 0.0494, 0.6251], ["Te", "4a", 0, 0.2919, 0.0175], ["Te", "4a", 0, 0.31, 0.3219], ["Te", "4a", 0, 0.3575, 0.6812], ["Te", "4a", 0, 0.4971, 0.9187]], "relaxed_in": "AM05", "starting_structure": "a measured one from the Crystallography Open Database", "before_relaxation": {"space_group": "Cmc2_1", "cell": {"a": 4.535, "b": 20.151, "c": 14.086}, "sites": [["Ba", "4a", 0, 0.1184, 0], ["Ba", "4a", 0, 0.1293, 0.3657], ["Sm", "4a", 0, 0.2089, 0.6646], ["In", "4a", 0, 0.444, 0.2475], ["Te", "4a", 0, 0.0476, 0.631], ["Te", "4a", 0, 0.2924, 0.0178], ["Te", "4a", 0, 0.3107, 0.3205], ["Te", "4a", 0, 0.3584, 0.6809], ["Te", "4a", 0, 0.496, 0.9199]]}}, "measured": ["Measured at 153 K: a = 4.535 Å, b = 20.151 Å and c = 14.086 Å (Yin et al., Inorganic Chemistry, 2012; COD 4330902). The relaxed volume is 0.8% larger. In the measured cell, the relaxed fractional coordinates put every atom within 0.09 Å of its measured place."], "notes_on_the_results": {"notes": ["Relaxed Ba₂SmInTe₅: space group Cmc2_1, 18 atoms in the primitive cell, 36.03 Å³ per atom, 6.03 g/cm³", "Neighbours: Ba1 and Ba2 have 8 Te at 3.44 to 3.96 Å. Sm has 6 Te at 3.02 to 3.30 Å [SmTe₆ octahedron, angles 83 to 95°]. In has 4 Te (1 at 2.75, 2 at 2.83 and 1 at 2.88 Å) [InTe₄, with angles of 95, 107 and 120°]. Te1 has 2 In at 2.83 Å (107° apart), 1 Sm at 3.30 Å and 2 Ba at 3.85 and 3.96 Å. Te2 has 2 Sm at 3.08 Å (95° apart) and 3 Ba (2 at 3.50 and 1 at 3.52 Å). Te3 has 1 In at 2.88 Å, 2 Sm at 3.19 Å and 3 Ba (2 at 3.67 and 1 at 3.75 Å). Te4 has 1 Sm at 3.02 Å and 4 Ba (2 at 3.44 and 2 at 3.47 Å). Te5 has 1 In at 2.75 Å and 4 Ba (2 at 3.49 and 2 at 3.55 Å). The shortest Sm–In distance is 3.98 Å.", "Formation energy: −1.293 eV per atom, from bcc Ba (space group Im-3m), rhombohedral Sm (space group R-3m), tetragonal In (space group I4/mmm) and trigonal Te (space group P3_121).", "Holding 4f in the core can leave false steps in formation energy against La and Lu, which keep it in the valence. We haven't measured them in AM05. A frozen 4f shell overstates the lanthanides' contraction. In our r²SCAN tests against measured cells, insulators' volumes were typically 2% too large with Pr or Nd and 1 to 2% too small with Dy to Tm, against 0.5% too large with Y, La or Lu. Sm's empty 4f level may really lie below the conduction band, and narrow the gap.", "Magnetism: no moments survive from a start with parallel spins. Sm's 4f moment is left out, since its 4f electrons are held in the core.", "Band gap (AM05): 0.66 eV, direct, at Γ. Spin–orbit coupling, which is left out, may narrow this gap. In our tests on 257 tellurides, pooled over methods from PBE and r²SCAN to hybrids and G₀W₀, it took 0.2 eV off the gap in the median, and up to 0.6."]}, "run_times": {"this_calculation": ["The learned potential PET-OMat, first guess at the structure, which DFT may not use (18 atoms): 9 s on 4 vCPUs (AMD EPYC).", "VASP, AM05 single point, 2 runs (18 atoms): 2.7 min (10 k-points, spin-polarised, light settings) and 3.8 min (80 k-points) on 32 vCPUs (AMD EPYC).", "The learned potential PET-OMat, finite-difference Hessian to precondition DFT's relaxation, 2 runs (18 atoms): 9 to 12 s each on 4 vCPUs (AMD EPYC).", "VASP, AM05 relaxation, 2 runs (18 atoms, 3 steps): 3.9 min (20 k-points) and 5.7 min (40 k-points) on 32 vCPUs.", "VASP, AM05 single point with band energies (18 atoms, 40 k-points, bands at 82 k-points): 8.0 min on 32 vCPUs (AMD EPYC).", "Together these used 13 vCPU-hours."]}}